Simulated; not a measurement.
{"formula": "CoO(SO4)", "space_group": "C2/c", "property": "magnetic ground state among collinear orders", "method": {"name": "r²SCAN+U (U = 2.3 eV on Co)", "program": "dft", "known_error": "On oxides and halides with a U in our tests, it told rightly whether a magnet has a net moment or is an antiferromagnet in 158 of 184, missed measured ordered moments by 0.3 μB on average, and gave an order to 10 of 11 that really have none. Its competing phases and elements may have used any of our builds. Put on one zero, their energies agreed within 0.13 meV per atom in nine of ten, but about one magnetic run in fifty ended in another state."}, "notes": ["The moments are spins alone, and a site's is that within a sphere whose radius is about 0.4 of its atom's shortest bond.", "In our tests on oxides, the gap in r²SCAN with a U missed measured ones by 0.5 eV on average, and was about as often too wide as too narrow."], "caution": "Some of these results are doubtful; see the notes after them.", "structure": {"cell": {"a": 6.743, "b": 7.872, "c": 6.551, "beta": 113.26}, "sites": [["Co", "4a", 0, 0, 0], ["S", "4e", 0, 0.3285, 0.25], ["O", "4e", 0, 0.921, 0.25], ["O", "8f", 0.1042, 0.2172, 0.1339], ["O", "8f", 0.1704, 0.432, 0.4088]], "relaxed_in": "r²SCAN+U (U = 2.3 eV on Co)", "starting_structure": "a calculated one from the Alexandria database"}, "values": {"magnetic_order": "antiferromagnetic", "kind_of_order_is_decided_in_this_method": true, "net_moment_μB_per_formula_unit": 0.0, "site_moments_μB": {"Co": [2.26, -2.26]}, "list_of_orders": [{"order": "the ground state's order (spins opposed in all of the Co–Co pairs at 3.31 Å and all at 5.16 Å)", "energy_meV_per_magnetic_atom": -7.4}, {"order": "spins opposed in all of the Co–Co pairs at 3.31 Å and half at 5.16 Å", "energy_meV_per_magnetic_atom": -6.4}, {"order": "spins opposed in all of the Co–Co pairs at 3.31 Å and none at 5.16 Å", "energy_meV_per_magnetic_atom": -4.7}, {"order": "spins opposed in none of the Co–Co pairs at 3.31 Å and half at 5.16 Å", "energy_meV_per_magnetic_atom": -3.1}, {"order": "parallel spins", "energy_meV_per_magnetic_atom": 0}]}, "ground_state": {"method": "r²SCAN+U", "program": "dft", "energy_above_hull_meV_per_atom": 207}, "notes_on_the_results": {"notes": ["By their coarse meshes of k-points, the list's energies can be several meV off.", "Spins are opposed in all of the Co–Co pairs at 3.28 Å. The spins form alternating (1 0 −1) layers, 2.8 Å apart.", "This is the lowest state found from 11 collinear starts. The list's distances and energies, per Co, are from rougher runs with fewer k-points, on the structure relaxed from parallel spins. With the two compared states relaxed and with the full k-points, this state lies 22 meV per Co below parallel spins. The list leaves out further states, from −1.5 up.", "This order ends lower than in the list, after a relaxation that strains the crystal by up to 1.1%.", "The electrons with a U may settle in several states, and this is the lowest that a search found in this cell."]}}